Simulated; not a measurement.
{"formula": "RbPuIrO6", "space_group": "C2/m", "property": "Bader charges", "method": {"name": "r²SCAN+U (U = 1 eV on Pu), with Bader's analysis of the density", "program": "our DFT code", "known_error": "In our tests on over 100 crystals, our DFT code's and VASP's mean charges of an element differed by 0.01 e in the median, and by about 0.3 e at most, in perchlorates, where our DFT code's match a calculation with all the electrons."}, "notes": ["Sites are numbered by element in the order of the structure's list, and are given only where an element's atoms differ by 0.05 e or more.", "A Bader charge is not an oxidation state: in a salt it's usually smaller, and in an alloy it also counts how the atoms share the space.", "Our own script averages the atoms' charges, and gives any maximum of the density on a bond between two like atoms of a non-metal or metalloid to those atoms.", "Electrons between the atoms, as in an electride, count as an atom's unless the density has a maximum there.", "The values leave out spin–orbit coupling.", "The remaining notes are on the crystal's structure and ground state.", "An order of f orbitals can distort a crystal far more here than it really does.", "The magnetic orders were compared without spin–orbit coupling, which is strong on Ir, and can change which is lowest.", "r²SCAN+U can choose the wrong magnetic order, or give one to a crystal that really has none."], "caution": "The crystal's structure or ground state is in some doubt; see the notes after the results.", "values": {"mean_charges_e": {"Rb": 0.92, "Pu": 2.63, "Ir": 2.28, "O": -0.97}, "charges_of_unlike_sites_e": {"Pu1": 2.59, "Pu2": 2.66, "O1": -1.01, "O2": -0.89, "O3": -1.0, "O4": -0.96}, "mean_basin_volumes_Å3": {"Rb": 30.2, "Pu": 14.8, "Ir": 10.8, "O": 15.4}}, "structure": {"cell": {"a": 13.005, "b": 7.286, "c": 7.779, "beta": 125.46}, "sites": [["Rb", "4i", 0.4095, 0, 0.6694], ["Pu", "2a", 0, 0, 0], ["Pu", "2c", 0, 0, 0.5], ["Ir", "4e", 0.25, 0.25, 0], ["O", "4i", 0.079, 0, 0.356], ["O", "4i", 0.3006, 0, 0.0353], ["O", "8j", 0.1231, 0.2047, 0.0555], ["O", "8j", 0.1268, 0.2173, 0.7084]], "relaxed_in": "r²SCAN+U (U = 1 eV on Pu)", "starting_structure": "a calculated one from the Alexandria database"}, "ground_state": {"method": "r²SCAN+U", "program": "our DFT code", "energy_above_hull_meV_per_atom": 78, "magnetic_order": "ferrimagnetic"}, "notes_on_the_results": {"notes": ["The remaining notes are on the crystal's structure and ground state.", "The crystal's relaxation began in space group Imma with 18 atoms in the primitive cell, and didn't keep that symmetry.", "The ground state's moments on plutonium are the spins alone, without the orbital moments that spin–orbit coupling brings. The real moments on plutonium, and their order, may be quite different, or they may vanish.", "The crystal comes out as a metal with its U, which suits insulators: a U favours moments, and an order of charges or orbitals that would open a gap can be missed."]}, "run_times": {"this_property": ["Our DFT code, r²SCAN+U single point with Bader charges (18 atoms, 336 k-points, spin-polarised): 3.8 min on 16 vCPUs (Intel Xeon)."]}}